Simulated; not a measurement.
{"formula": "FeInF6", "space_group": "R-3", "property": "altermagnetism and spin splitting", "method": {"name": "r²SCAN+U (U = 2.5 eV on Fe)", "program": "dft", "known_error": "Its classing of a given order agreed with a second analysis for all 137 antiferromagnets in our tests, so it is as sure as the calculated order and structure."}, "notes": ["These values belong to the calculated collinear order, which may well not be the real one, and another order would have others.", "The remaining notes are on the crystal's structure and ground state.", "In our tests on five chlorides and bromides, the gap in r²SCAN with a U was up to 1.5 eV too narrow. We have tested no fluoride, whose gap may be several eV too narrow.", "r²SCAN+U can choose the wrong magnetic order, or give one to a crystal that really has none."], "structure": {"cell": {"a": 5.188, "c": 14.01}, "sites": [["Fe", "3a", 0, 0, 0], ["In", "3b", 0, 0, 0.5], ["F", "18f", 0.0138, 0.3813, 0.747]], "relaxed_in": "r²SCAN+U (U = 2.5 eV on Fe)", "starting_structure": "a calculated one, made by putting other elements into a structure from the Materials Project or the Crystallography Open Database and relaxing it with the learned potential PET-OMat"}, "values": {"is_altermagnet": false, "largest_spin_moment_within_a_sphere_μB": 4.11}, "ground_state": {"method": "r²SCAN+U", "program": "dft", "energy_above_hull_meV_per_atom": 7, "magnetic_order": "antiferromagnetic"}, "notes_on_the_results": {"notes": ["In the calculated order, spins are opposed in 2/3 of the Fe–Fe pairs at 5.19 Å and in 2/3 at 5.55 Å. The real crystal's pattern can be another.", "It isn't an altermagnet, since a translation takes one spin's atoms to the other's, which makes the two spins' bands the same at every k-point. None of the orders that were searched is one."]}}